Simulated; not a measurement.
{"formula": "CuHgInTe3", "space_group": "Cm", "property": "lattice thermal conductivity", "of": {"temperature_K": 300}, "method": {"name": "the phonons' Boltzmann equation with three-phonon, four-phonon and isotope scattering but none by electrons, and wave-like tunnelling between branches, on forces from r²SCAN+rVV10", "program": "The DFT code, phono3py 4.13 and FourPhonon 1.3, with our own scripts for the force constants", "known_error": "In our test of r²SCAN near 300 K on 44 crystals that are bonded in three dimensions, it lay typically 13% above single crystals' measured values and 50% above polycrystals', and one in ten was off by a factor of 2. None of those was a metal or a magnet, or held hydrogen."}, "notes": ["The crystal is taken as perfectly ordered, and any mixing of its elements on one kind of site, as in a solid solution, would usually lower the conductivity, and greatly if their masses differ widely.", "The conductivity is a mean over directions, for the perfect lattice as it is at 0 K, whether or not that survives to this temperature.", "The force constants were fitted to the forces in 244 randomly displaced supercells, without the long-range forces of Born charges, which need a gap.", "The strongest bonds set the cubic forces' share, which says little of a loosely held atom.", "The carriers' medians are weighted by the heat that each mode carries, and that of the free path needn't be the product of the other two. These medians follow whichever modes still carry the heat, so more scattering can raise them.", "Branches are counted from the lowest at each wavevector.", "The phonons' mesh has 2,210 wavevectors, and a listed mode's share of the heat is that of all its equivalent wavevectors together. The modes nearest Γ also stand for the longer waves that the mesh misses, so their shares, and those of the lowest frequencies, depend on the mesh. The four-phonon rates are sampled at random, so the lifetime and share of a mode that is scattered mostly that way can be far off.", "Tunnelling between branches is in the conductivity, and is left out of the shares of the heat and of the medians.", "The grains' walls are taken to scatter every phonon. The values by axis within one grain have the bulk crystal's tunnelling.", "An element's sites are numbered in the order in which the structure lists them.", "The heat capacity and the diffusivity too are the vibrations' alone.", "The supercells' electrons are smeared by 0.2 eV, which weakens any anomaly that comes from the Fermi surface.", "Wavevectors q are in the reciprocal axes of the conventional cell.", "The values leave out spin–orbit coupling.", "The remaining notes are on the crystal's structure and ground state.", "r²SCAN+rVV10 puts Cu's and Ag's filled d levels too high, so such a compound's gap is typically 0.6 to 1.1 eV too narrow, and can close."], "structure": {"cell": {"a": 14.804, "b": 4.451, "c": 6.318, "beta": 115.28}, "sites": [["Cu", "2a", 0, 0, 0], ["Hg", "2a", 0.3403, 0, 0.3237], ["In", "2a", 0.6626, 0, 0.6389], ["Te", "2a", 0.1544, 0, 0.9096], ["Te", "2a", 0.5006, 0, 0.2007], ["Te", "2a", 0.845, 0, 0.605]], "relaxed_in": "r²SCAN+rVV10", "starting_structure": "a calculated one, made by putting other elements into a structure from the Materials Project or the Crystallography Open Database and relaxing it with the learned potential PET-OMat"}, "values": {"conductivity_W_per_m_K": 1.8, "conductivity_by_axis_W_per_m_K": {"a": 1.6, "b": 2.1, "c": 1.6}, "isotopically_pure_conductivity_W_per_m_K": 1.8, "conductivity_in_100_nm_grains_W_per_m_K": 0.99, "conductivity_by_axis_within_one_100_nm_grain_W_per_m_K": {"a": 0.8, "b": 1.4, "c": 0.76}, "frequency_below_which_heat_is_carried_in_100_nm_grains_cm-1": {"50%": 34, "90%": 77}, "percent_of_heat_by_the_lowest_three_branches_in_100_nm_grains": 48, "lattice_thermal_diffusivity_mm2_per_s": 1.4, "isochoric_heat_capacity_MJ_per_m3_K": 1.29, "heat_carriers": {"median_free_path_nm": 72, "median_speed_km_per_s": 1.6, "median_lifetime_ps": 44, "percent_of_heat_capacity_that_carries_half_the_heat": 0.42}, "frequency_below_which_heat_is_carried_cm-1": {"50%": 18, "90%": 64}, "percent_of_heat_by_frequency_cm-1": {"0 to 10": 18, "10 to 20": 36, "20 to 30": 12, "30 to 40": 9, "40 to 50": 9, "50 to 60": 5, "60 to 70": 4, "70 to 80": 3, "over 80": 5}, "percent_of_heat_by_branch": {"1": 26, "2": 28, "3": 15, "4": 9, "5": 4, "6": 5, "7 to 18": 13}, "modes_that_carry_the_most_heat": [{"branch": 3, "at": "q = (1/5, 0, 0)", "equivalent_wavevectors": 2, "frequency_cm-1": 17, "speed_km_per_s": 3.2, "lifetime_ps": 140, "percent_of_heat": 3.3}, {"branch": 3, "at": "q = (2/13, 0, −1/13)", "equivalent_wavevectors": 2, "frequency_cm-1": 15, "speed_km_per_s": 3.3, "lifetime_ps": 140, "percent_of_heat": 3.0}, {"branch": 1, "at": "q = (2/13, 0, −1/13)", "equivalent_wavevectors": 2, "frequency_cm-1": 7, "speed_km_per_s": 1.8, "lifetime_ps": 430, "percent_of_heat": 2.8}, {"branch": 1, "at": "q = (3/65, 0, 1/13)", "equivalent_wavevectors": 2, "frequency_cm-1": 7, "speed_km_per_s": 1.6, "lifetime_ps": 410, "percent_of_heat": 2.2}, {"branch": 2, "at": "q = (1/5, 0, 0)", "equivalent_wavevectors": 2, "frequency_cm-1": 9, "speed_km_per_s": 1.8, "lifetime_ps": 270, "percent_of_heat": 2.0}, {"branch": 2, "at": "q = (3/65, 1/17, 1/13)", "equivalent_wavevectors": 4, "frequency_cm-1": 13, "speed_km_per_s": 1.9, "lifetime_ps": 150, "percent_of_heat": 2.0}, {"branch": 1, "at": "q = (0, 1/17, 0)", "equivalent_wavevectors": 2, "frequency_cm-1": 5, "speed_km_per_s": 1.2, "lifetime_ps": 680, "percent_of_heat": 2.0}, {"branch": 3, "at": "q = (3/65, 0, 1/13)", "equivalent_wavevectors": 2, "frequency_cm-1": 17, "speed_km_per_s": 3.3, "lifetime_ps": 80, "percent_of_heat": 2.0}], "heat_capacity_weighted_anharmonic_linewidth_percent_of_frequency": 3.6, "cubic_forces_at_classical_thermal_displacements_percent_of_harmonic": 24, "four_phonon_percent_of_heat_carrying_phonons_scattering": 29, "tunnelling_percent_of_conductivity": 4}, "ground_state": {"method": "r²SCAN+rVV10", "program": "dft", "energy_above_hull_meV_per_atom": 4, "magnetic_order": "none"}, "notes_on_the_results": {"notes": ["In r²SCAN+rVV10 the crystal has no gap, or one of under 0.1 eV. Heat that electrons carry, which is most of a good metal's, is left out, and so is their scattering of phonons. In our test, InAs, InSb and black phosphorus, whose calculated gaps are under 0.1 eV, came within 13% of their measured conductivities. Cu, TiC and θ-TaN came within 15% of the lattice's part in published calculations that have that scattering, but W was 4 times as high. Al was about 2 to 3.5 times as high as published even without it. TiN, HfN, TaC and NbC, which were checked for their high values, were 4 to 9 times as high as published lattice parts.", "The conductivity would be 46% higher without four-phonon scattering, and 1% lower in the relaxation-time approximation.", "Our own correction for the longest sound waves, which phono3py's mesh samples poorly, gives 15% of the conductivity.", "Tunnelling isn't calculated again for the mean values without four-phonon scattering, with one isotope of each element and in grains, but is held at 0.07 W/(m K).", "By the fitted force constants, the lowest optical mode at Γ is 27 cm⁻¹, moving the atoms mostly along b, with 49% of its kinetic energy on Hg and 33% on Te (15% on Te2); and the lowest mode of the waves that double the cell, at the zone-boundary point q = (1, 0, 0), is 20 cm⁻¹, moving the atoms mostly along b, with 74% of its kinetic energy on Hg and 26% on Te (25% on Te3). Under 40 cm⁻¹ the fit can be off by tens of cm⁻¹, and can hide a weak instability.", "A separate calculation of its harmonic spectrum, by frozen waves, found no imaginary mode at its own wavevectors."]}, "run_times": {"this_property": ["Drawing of randomly displaced supercells: 1 s on 4 vCPUs (AMD EPYC).", "r²SCAN+rVV10 single point, 248 runs: from 11 s (18 atoms, 36 k-points) to 46 s (30 atoms, 60 k-points) on 16 vCPUs (AMD EPYC), summing to 1.7 h.", "phono3py and FourPhonon, phonon Boltzmann transport with three-phonon scattering and randomly sampled four-phonon processes, after a fit of force constants to given forces (6 atoms, 2,210 three-phonon q-points): 6.0 min on 16 vCPUs (AMD EPYC).", "Together these used 28 vCPU-hours."]}}